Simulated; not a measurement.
{"formula": "Ca2Si5N8", "space_group": "P2_1", "property": "relaxed structure and formation energy", "method": {"name": "r²SCAN", "program": "dft", "known_error": "On compounds other than oxides and halides in our tests, it missed measured formation enthalpies by 0.06 eV per atom and volumes by 1.6% on average. Its competing phases and elements may have used any of our builds. Put on one zero, their energies agreed within 0.13 meV per atom in nine of ten, but about one magnetic run in fifty ended in another state."}, "notes": ["A learned potential took the relaxation's first steps, and DFT finished it. No distortion of lower symmetry was looked for, except any that an order of spins or orbitals brings, so the crystal may be unstable against one.", "The hull is built from a list of measured and predicted phases of these elements, in the same method. Most of those were relaxed by a learned potential and then loosely by DFT, which in a few left the potential's cell as it was.", "A label such as Ca1 counts that element's sites, in the structure's order.", "The formation energy is relative to fcc Ca, diamond Si and N₂ molecules.", "The gap in r²SCAN is typically 20 to 30% too narrow, by our tests."], "values": {"formation_energy_eV_per_atom": -1.384, "energy_above_hull_meV_per_atom": 25, "cohesive_energy_eV_per_atom": 5.77, "band_gap_eV": 3.77, "gap_is_direct": false, "least_direct_gap_eV": 3.9, "density_g_per_cm3": 3.14, "volume_Å3_per_atom": 11.73, "magnetic_order": "none", "dimensions_of_bonding": 3, "is_polar": true, "nearest_neighbours_Å": {"Si–N": 1.67, "Ca–N": 2.4}, "neighbours": {"Ca1": "10 N at 2.40 to 3.47 Å and 4 Si at 3.04 to 3.29 Å [1 more N at 3.65 Å]", "Ca2": "8 N (4 at 2.45 to 2.54 and 4 at 2.92 to 3.26 Å) and 2 Si at 3.16 and 3.22 Å [3 more N at 3.58 to 3.65 Å]", "Si1, Si2, Si3 and Si4": "4 N at 1.67 to 1.78 Å [SiN₄ tetrahedron, angles 103 to 122°]", "Si5": "4 N (1 at 1.69, 2 at 1.75 and 1 at 1.79 Å) [SiN₄ tetrahedron, angles 107 to 113°]", "N1": "3 Si (1 at 1.75, 1 at 1.76 and 1 at 1.77 Å) and 2 Ca at 3.07 and 3.17 Å", "N2": "2 Si at 1.68 and 1.72 Å (125° apart) and 3 Ca (1 at 2.47, 1 at 2.74 and 1 at 2.89 Å)", "N3 and N7": "2 Si at 1.67 to 1.72 Å (118 to 135° apart) and 2 Ca at 2.40 to 2.46 Å", "N4": "3 Si at 1.75 Å and 1 Ca at 3.30 Å", "N5": "3 Si (1 at 1.74 and 2 at 1.75 Å) and 1 Ca at 2.92 Å", "N6": "2 Si at 1.67 and 1.72 Å (137° apart) and 3 Ca (1 at 2.44, 1 at 2.54 and 1 at 3.26 Å)", "N8": "3 Si (2 at 1.78 and 1 at 1.79 Å) and 1 Ca at 2.86 Å"}, "shortest_distances_of_other_pairs_Å": {"Si–Si": 2.82, "Ca–Ca": 3.34}, "lowest_mixture_of_other_formulas": [{"formula": "CaSiN2", "space_group": "P2_12_12_1", "share_of_atoms": 0.533, "formation_energy_eV_per_atom": -1.449, "structure_is_from": "our own calculations"}, {"formula": "Si3N4", "space_group": "P6_3/m", "share_of_atoms": 0.467, "formation_energy_eV_per_atom": -1.283, "structure_is_from": "the Materials Project"}], "energy_above_that_mixture_meV_per_atom": -13}, "measured": ["Measured on Ca2Si5N8 (monoclinic, Cc): band gap 4.96 eV (powder, diffuse reflection spectroscopy).", "Measured on Ca2Si5N8 (monoclinic, Cc): optical gap 4.44 eV.", "Measured on Ca2Si5N8 (Cc): optical gap 4.96 eV (roughly, at an unstated temperature, by diffuse reflection, on a powder)."], "structure": {"cell": {"a": 5.67, "b": 9.284, "c": 6.689, "beta": 91.19}, "sites": [["Ca", "2a", 0.2203, 0, 0.3962], ["Ca", "2a", 0.266, 0.3691, 0.3975], ["Si", "2a", 0.0039, 0.6923, 0.1588], ["Si", "2a", 0.2436, 0.4684, 0.9031], ["Si", "2a", 0.2565, 0.6955, 0.5604], ["Si", "2a", 0.2582, 0.9122, 0.9228], ["Si", "2a", 0.4923, 0.1848, 0.8165], ["N", "2a", 0.0075, 0.3562, 0.9729], ["N", "2a", 0.0198, 0.7314, 0.4042], ["N", "2a", 0.1915, 0.5365, 0.6752], ["N", "2a", 0.2491, 0.101, 0.9238], ["N", "2a", 0.2559, 0.5955, 0.0935], ["N", "2a", 0.3013, 0.8524, 0.6915], ["N", "2a", 0.4831, 0.1739, 0.5644], ["N", "2a", 0.4921, 0.8655, 0.0926]], "relaxed_in": "r²SCAN", "before_relaxation": {"source": "a calculated one from the Open Quantum Materials Database", "space_group": "P2_1", "cell": {"a": 5.677, "b": 9.297, "c": 6.67, "beta": 90.94}, "sites": [["Ca", "2a", 0.2195, 0, 0.3961], ["Ca", "2a", 0.2683, 0.367, 0.3971], ["Si", "2a", 0.0024, 0.6875, 0.1596], ["Si", "2a", 0.2441, 0.4635, 0.9032], ["Si", "2a", 0.2551, 0.6919, 0.5602], ["Si", "2a", 0.2575, 0.9083, 0.9224], ["Si", "2a", 0.4929, 0.1806, 0.8172], ["N", "2a", 0.0085, 0.351, 0.9741], ["N", "2a", 0.0137, 0.7254, 0.4071], ["N", "2a", 0.1918, 0.532, 0.6744], ["N", "2a", 0.2501, 0.0972, 0.9286], ["N", "2a", 0.2551, 0.5902, 0.0952], ["N", "2a", 0.3, 0.8508, 0.6884], ["N", "2a", 0.4824, 0.1703, 0.5637], ["N", "2a", 0.4907, 0.8613, 0.0922]]}}, "notes_on_the_results": {"notes": ["Through its 10 N, Ca1 shares faces with 2 Ca and 2 Si, edges with 1 Ca and 6 Si, and corners with 8 Ca and 5 Si. Through its 8 N, Ca2 shares faces with 2 Ca, edges with 1 Ca and 6 Si, and corners with 6 Ca and 6 Si. Through its 4 N, each Si shares a face with 0 to 1 Ca, edges with 1 to 5 Ca, and corners with 0 to 5 Ca and 4 to 7 Si (Si–N–Si 108 to 137°).", "The crystal lies 25 meV per atom above another structure of this formula, one from the Materials Project in space group Cc. That structure has a formation energy of −1.410 eV per atom and 12.0 Å³ per atom, and is listed with 30 atoms in its primitive cell. On its own mesh of k-points, that structure's gap is 3.8 eV in r²SCAN. The Materials Project or the COD lists a sample in that space group.", "The CaSiN₂ in the mixture lies 14 meV per atom below a measured form, which is in space group Pbca (COD 4311197).", "No moments survive from a start with parallel spins.", "The band gap is indirect, from a point near k = (0.3, 0.01, −0.17) to Γ. The least direct gap lies at a point near k = (0, 0, 0.08). Here k is in the reciprocal axes of the conventional cell."]}, "run_times": {"relaxation_and_ground_state": ["The learned potential PET-MAD, first guess at the structure, which DFT may not use (30 atoms): 17 s on 4 vCPUs (Intel Xeon).", "r²SCAN single point, 2 runs (30 atoms): 16 s (36 k-points, spin-polarised) and 18 s (120 k-points) on 16 vCPUs (AMD EPYC).", "r²SCAN relaxation (30 atoms, 36 k-points, 5 steps): 10 s on 16 vCPUs (AMD EPYC).", "r²SCAN single point with band energies, 3 runs (30 atoms, 36 k-points): from 12 s (bands at 25 k-points) to 24 s (bands at 77 k-points) on 16 vCPUs (AMD EPYC), summing to 50 s.", "Together these used 26 vCPU-minutes."]}}